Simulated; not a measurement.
{"formula": "LiSbF6", "space_group": "R-3", "property": "point defect", "of": {"defect": "F vacancy"}, "method": {"name": "HSE06 supercell at one k-point, with the atoms held where r²SCAN left them after a search in PBEsol, and corrected for its size", "program": "VASP 6.6.1, with our DFT code for the band gap and the permittivities, and pydefect 0.10.1 for the correction", "known_error": "Seven anion vacancies' levels were 0.5 eV from measured ones on average."}, "notes": ["Charges from +1 to −1 were calculated, in a supercell of 64 atoms whose images lie 10.2 Å apart. There, at one mean-value k-point, away from Γ, VASP relaxed seven defect structures with PBEsol, and then, with r²SCAN, the best at each charge that the defect held. A relaxation stops, often at its first step in the second functional, once it is predicted to gain under 4 meV more in the first or 8 meV in the second, and that gain is counted. One that runs out of steps may have up to 50 meV left. The size correction (after Kumagai and Oba) uses a static permittivity of 4.7 to 5.2 by axis.", "VASP then ran HSE06 on three of the defect's structures and on the perfect cell, with the atoms held. Those are the states that were stable in r²SCAN or might become so, and the hybrid hasn't tested any other charge. The valence-band top is the perfect cell's highest level, moved by r²SCAN's step from its k-point to the true top, and the gap of 7.8 eV is HSE06's by our DFT code. These values leave out spin–orbit coupling, which hardly changes the ground state's gap.", "The remaining notes are on the crystal's structure and ground state.", "The gap of a halide in r²SCAN is typically 25 to 35% too narrow, by our tests."], "caution": "Some of these results are doubtful; see the notes after them.", "structure": {"cell": {"a": 5.09, "c": 13.609}, "sites": [["Li", "3a", 0, 0, 0], ["Sb", "3b", 0, 0, 0.5], ["F", "18f", 0.0113, 0.3856, 0.2471]], "relaxed_in": "r²SCAN", "starting_structure": "a calculated one from the Materials Project"}, "values": {"host_band_gap_eV": 7.76, "stable_charges": [1, 0, -1], "transition_levels": [{"charges": "+1/0", "above_valence_band_eV": 4.66, "below_conduction_band_eV": 3.11}, {"charges": "0/-1", "above_valence_band_eV": 5.76, "below_conduction_band_eV": 2.01}]}, "ground_state": {"method": "r²SCAN", "program": "our DFT code", "energy_above_hull_meV_per_atom": 0, "magnetic_order": "none"}, "notes_on_the_results": {"notes": ["As the Fermi level rises through the gap, the defect's charge goes from +1 to 0, then −1. (+1/0) lies 4.66 eV above the valence-band top and 3.11 eV below the conduction-band bottom. (0/−1) lies 5.76 eV above the valence-band top and 2.01 eV below the conduction-band bottom.", "Counting from the valence-band top, the study from r²SCAN's energies, in the same gap, has (+1/0) at 4.54 eV; (0/−1) at 5.79 eV.", "At a charge of +1, its nearest Sb (at first 1.89 Å away) moves about 0.35 Å outwards, and its nearest Li (at first 2.01 Å away) moves about 0.3 Å outwards. At a charge of 0, with one unpaired electron and 42% of the atoms' spin on one Sb, its nearest Sb (at first 1.89 Å away) moves by under 0.05 Å on average, and its nearest Li (at first 2.01 Å away) moves about 0.25 Å outwards. At a charge of −1, its nearest Sb (at first 1.89 Å away) moves about 0.3 Å inwards, and its nearest Li (at first 2.01 Å away) moves about 0.2 Å outwards.", "HSE06 often makes so wide a gap too narrow, by a few tenths of an eV or, in the widest, by over 2 eV, so levels may lie further from one edge or both than is given, and one just inside the true gap may be missed.", "The remaining notes are on the crystal's structure and ground state.", "Learned potentials relaxed some other structures of this formula and put them higher, and DFT didn't calculate them, so one may still be lower."]}, "run_times": {"this_property": ["Our DFT code, r²SCAN single point (8 atoms, 98 k-points): 5 s on 4 vCPUs (AMD EPYC).", "Our DFT code, HSE06 single point with band energies (8 atoms, 4×4×4 k-mesh, bands at 1 k-point): 11 s on 16 vCPUs (AMD EPYC).", "Our DFT code, r²SCAN single point with band energies (8 atoms, 6×6×6 k-mesh, bands at 4 k-points): 4 s on 4 vCPUs (AMD EPYC).", "Our DFT code, r²SCAN DFPT Γ-point phonons, permittivity and Born charges with their ground state (8 atoms, 98 k-points, further k-points of its own for the field's response): 11 s on 16 vCPUs (AMD EPYC).", "pydefect, finite-size charge corrections, 8 runs: 2 to 3 s each on 4 vCPUs (AMD EPYC), summing to 21 s.", "Its runs, timed or not, include those on the perfect crystal, and the semilocal search for the defect's structures."]}}